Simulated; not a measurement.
{"formula": "C10H6CaN4O4", "space_group": "I4_1/amd", "property": "phonon spectrum", "method": {"name": "harmonic phonons by finite displacements in r²SCAN+rVV10", "program": "The DFT code for the forces and phonopy 4.13 for the interpolation, with our own scripts for the force constants and sums", "known_error": "In our tests of r²SCAN on insulators without moments, the highest optical frequency at Γ, without any longitudinal shift, was typically 1.3% from the measured one (91 crystals) and the entropy at 298 K 1.2% (62), with nine in ten within about 6 and 4%, but one soft polar mode was 30% too low."}, "notes": ["The force constants are from frozen waves at 4 distinct wavevectors, on a superlattice that is at least 12 Å across.", "The LO–TO splitting is from Born charges and ε∞ found by perturbation theory with r²SCAN.", "The sums over the modes are given whether or not the crystal survives to each temperature, and leave out anharmonicity and thermal expansion.", "An instability between the calculated wavevectors could be missed, as could a weak one to a uniform strain.", "The Debye temperature is that of a Debye spectrum with the same mean frequency, and can lie far from the usual one, which rests on the sound waves.", "The dispersion's lines are in the reciprocal axes of the conventional cell, and run from Γ up to the wave that doubles the primitive cell. A point with * is interpolated, which is least sure for the lowest branches, and can make a real mode imaginary. At ζ = 0 the longitudinal modes have their shift for that direction. Only the lowest and the highest modes are listed, and … stands for the rest.", "Wavevectors q are in the reciprocal axes of the conventional cell.", "The remaining notes are on the crystal's structure and ground state.", "The gap in r²SCAN+rVV10 is typically 20 to 30% too narrow, by our tests."], "caution": "Some of these results are doubtful; see the notes after them.", "structure": {"origin_choice": 2, "cell": {"a": 6.495, "c": 25.402}, "sites": [["Ca", "4a", 0, 0.75, 0.125], ["C", "8e", 0, 0.25, 0.1081], ["C", "8e", 0, 0.25, 0.168], ["C", "8e", 0, 0.25, 0.2727], ["C", "16h", 0, 0.0676, 0.2444], ["O", "16h", 0, 0.0782, 0.0857], ["N", "16h", 0, 0.0668, 0.1917], ["H", "8e", 0, 0.25, 0.3153], ["H", "16h", 0, 0.0802, 0.7358]], "relaxed_in": "r²SCAN+rVV10", "starting_structure": "a measured one from the Crystallography Open Database"}, "values": {"has_imaginary_modes": null, "highest_frequency_cm-1": 3194, "optical_frequencies_at_gamma_cm-1": [45, 45, 52, 52, 58, 62, 69, 72, 82, 90, 90, 90, 90, 92, 114, 114, 120, 120, 130, 130, 146, 150, 150, 154, 168, 195, 195, 200, 200, 210, 226, 266, 266, 267, 267, 312, 312, 312, 312, 403, 404, 406, 406, 407, 408, 418, 421, 421, 423, 425, 433, 537, 537, 537, 537, 648, 648, 649, 649, 705, 705, 711, 711, 726, 727, 738, 748, 820, 820, 824, 824, 860, 860, 862, 863, 863, 866, 874, 877, 987, 988, 988, 988, 1011, 1011, 1011, 1011, 1026, 1026, 1027, 1027, 1107, 1107, 1108, 1108, 1112, 1113, 1116, 1116, 1243, 1246, 1250, 1255, 1262, 1262, 1265, 1265, 1307, 1307, 1313, 1313, 1398, 1399, 1424, 1431, 1452, 1452, 1458, 1458, 1465, 1465, 1466, 1466, 1595, 1595, 1595, 1595, 1605, 1605, 1606, 1606, 1644, 1644, 1647, 1647, 3176, 3176, 3177, 3177, 3180, 3180, 3182, 3182, 3193, 3194, 3194, 3194], "frequencies_at_zone_boundary_cm-1": {"q = (1/2, 0, 1/2)": [20, 30, 41, 57, 61, 61, 62, 80, 84, 86, 90, 91, 100, 101, 109, 113, 114, 114, 117, 122, 130, 134, 144, 146, 155, 160, 177, 182, 194, 197, 198, 202, 225, 227, 255, 266, 267, 267, 312, 312, 313, 314, 399, 405, 407, 407, 414, 414, 414, 416, 421, 422, 426, 426, 537, 537, 537, 538, 648, 648, 654, 656, 700, 705, 709, 711, 728, 730, 737, 737, 817, 822, 823, 823, 860, 861, 862, 862, 865, 866, 871, 872, 988, 988, 999, 1002, 1003, 1005, 1011, 1011, 1025, 1026, 1027, 1027, 1096, 1101, 1107, 1107, 1110, 1110, 1114, 1114, 1242, 1243, 1247, 1247, 1263, 1263, 1265, 1267, 1310, 1310, 1315, 1326, 1402, 1405, 1415, 1416, 1449, 1450, 1455, 1455, 1466, 1466, 1477, 1477, 1595, 1595, 1596, 1596, 1597, 1602, 1605, 1606, 1644, 1647, 1669, 1670, 3173, 3174, 3176, 3177, 3181, 3182, 3188, 3189, 3190, 3191, 3193, 3194], "q = (0, 0, 1)": [21, 21, 29, 29, 60, 60, 61, 61, 65, 65, 76, 76, 87, 87, 92, 92, 98, 98, 117, 117, 127, 127, 131, 131, 150, 150, 164, 164, 195, 195, 200, 200, 222, 222, 267, 267, 267, 267, 312, 312, 312, 312, 403, 403, 406, 406, 408, 408, 421, 421, 423, 423, 428, 428, 537, 537, 537, 537, 648, 648, 649, 649, 705, 705, 711, 711, 731, 731, 742, 742, 820, 820, 824, 824, 860, 860, 863, 863, 869, 869, 873, 873, 987, 987, 988, 988, 1011, 1011, 1011, 1011, 1026, 1026, 1027, 1027, 1107, 1107, 1108, 1108, 1112, 1112, 1116, 1116, 1244, 1244, 1252, 1252, 1262, 1262, 1265, 1265, 1307, 1307, 1313, 1313, 1410, 1410, 1430, 1430, 1455, 1455, 1456, 1456, 1465, 1465, 1466, 1466, 1595, 1595, 1595, 1595, 1605, 1605, 1606, 1606, 1644, 1644, 1647, 1647, 3177, 3177, 3177, 3177, 3180, 3180, 3182, 3182, 3194, 3194, 3194, 3194], "q = (1/2, 1/2, 0)": [53, 53, 75, 75, 76, 76, 98, 98, 100, 100, 106, 106, 116, 116, 121, 121, 124, 124, 126, 126, 126, 126, 135, 135, 141, 141, 185, 185, 209, 209, 220, 220, 222, 222, 258, 258, 258, 258, 311, 311, 313, 313, 405, 405, 408, 408, 411, 411, 412, 412, 424, 424, 424, 424, 532, 532, 543, 543, 654, 654, 656, 656, 702, 702, 706, 706, 731, 731, 732, 732, 820, 820, 820, 820, 861, 861, 861, 861, 867, 867, 867, 867, 1000, 1000, 1000, 1000, 1004, 1004, 1004, 1004, 1026, 1026, 1027, 1027, 1097, 1097, 1098, 1098, 1110, 1110, 1110, 1110, 1242, 1242, 1243, 1243, 1266, 1266, 1266, 1266, 1318, 1318, 1320, 1320, 1407, 1407, 1407, 1407, 1450, 1450, 1450, 1450, 1476, 1476, 1477, 1477, 1593, 1593, 1596, 1596, 1596, 1596, 1600, 1600, 1643, 1643, 1676, 1676, 3173, 3173, 3173, 3173, 3188, 3188, 3188, 3188, 3190, 3190, 3190, 3190]}, "dispersion_cm-1": {"(ζ, 0, 0)": {"ζ = 0": [0, 0, 0, 45, 48, 52, 52, 58, 62, 69, 72, 82, 90, 90, 90, 92, 92, 115, 115, 120, "…", 3183, 3193, 3194, 3194, 3194], "ζ = 1/2*": [18, 33, 39, 58, 60, 61, 62, 80, 84, 85, 87, 94, 99, 104, 107, "…", 3189, 3190, 3191, 3193, 3193], "ζ = 1": [21, 21, 29, 29, 60, 60, 61, 61, 65, 65, 76, 76, 87, 87, 92, 92, 98, 98, 117, 117, 127, 127, 131, 131, 150, 150, 164, 164, 195, 195, "…", 3177, 3177, 3180, 3180, 3182, 3182, 3194, 3194, 3194, 3194]}, "(ζ, ζ, 0)": {"ζ = 0": [0, 0, 0, 45, 48, 52, 52, 58, 62, 69, 72, 82, 90, 90, 90, 92, 92, 115, 115, 120, "…", 3183, 3193, 3194, 3194, 3194], "ζ = 1/4*": [35, 52, 54, 64, 67, 78, 79, 80, 83, 85, 85, 87, 89, 103, 105, "…", 3185, 3192, 3192, 3193, 3193], "ζ = 1/2": [53, 53, 75, 75, 76, 76, 98, 98, 100, 100, 106, 106, 116, 116, 121, 121, 124, 124, 126, 126, 126, 126, 135, 135, 141, 141, 185, 185, 209, 209, "…", 3173, 3173, 3173, 3173, 3188, 3188, 3188, 3188, 3190, 3190, 3190, 3190]}, "(0, 0, ζ)": {"ζ = 0": [0, 0, 0, 45, 45, 52, 52, 58, 62, 69, 72, 82, 90, 90, 90, 90, 92, 115, 115, 120, 120, 130, 130, "…", 3182, 3182, 3193, 3194, 3194, 3194], "ζ = 1/2*": [12, 12, 35, 37, 37, 57, 57, 59, 62, 73, 79, 80, 85, 88, 88, 91, 91, 114, 116, 116, 123, "…", 3182, 3182, 3193, 3194, 3194, 3194], "ζ = 1": [21, 21, 29, 29, 60, 60, 61, 61, 65, 65, 76, 76, 87, 87, 92, 92, 98, 98, 117, 117, 127, 127, 131, 131, 150, 150, 164, 164, 195, 195, "…", 3177, 3177, 3180, 3180, 3182, 3182, 3194, 3194, 3194, 3194]}}, "density_of_states": {"bin_width_cm-1": 200, "percent_of_modes": [20, 8, 11, 8, 10, 11, 8, 11, 5, 0, 0, 0, 0, 0, 0, 8]}, "mean_frequency_cm-1": 956, "mean_frequency_by_element_cm-1": {"Ca": 220, "C": 889, "O": 490, "N": 715, "H": 1662}, "debye_temperature_of_the_mean_frequency_K": 1834, "widest_gap_cm-1": 1497, "branch_groups": [{"branches": 34, "range_cm-1": [0, 227], "kinetic_energy_percent": {"C": 40, "O": 29, "N": 17}}, {"branches": 4, "range_cm-1": [254, 276], "kinetic_energy_percent": {"Ca": 55, "C": 16, "N": 13, "O": 13}}, {"branches": 4, "range_cm-1": [311, 339], "kinetic_energy_percent": {"O": 70, "Ca": 18}}, {"branches": 12, "range_cm-1": [399, 433], "kinetic_energy_percent": {"C": 41, "N": 27, "O": 19, "H": 13}}, {"branches": 4, "range_cm-1": [532, 543], "kinetic_energy_percent": {"O": 52, "C": 23, "N": 22}}, {"branches": 4, "range_cm-1": [648, 656], "kinetic_energy_percent": {"C": 49, "N": 45}}, {"branches": 4, "range_cm-1": [700, 711], "kinetic_energy_percent": {"C": 54, "H": 23, "N": 16}}, {"branches": 4, "range_cm-1": [726, 748], "kinetic_energy_percent": {"C": 54, "N": 22, "O": 20}}, {"branches": 4, "range_cm-1": [817, 824], "kinetic_energy_percent": {"H": 63, "C": 25, "N": 12}}, {"branches": 8, "range_cm-1": [860, 879], "kinetic_energy_percent": {"C": 59, "O": 28}}, {"branches": 8, "range_cm-1": [987, 1011], "kinetic_energy_percent": {"H": 67, "C": 33}}, {"branches": 4, "range_cm-1": [1025, 1027], "kinetic_energy_percent": {"N": 67, "C": 30}}, {"branches": 8, "range_cm-1": [1096, 1117], "kinetic_energy_percent": {"H": 50, "C": 38, "N": 11}}, {"branches": 4, "range_cm-1": [1242, 1255], "kinetic_energy_percent": {"C": 64, "H": 19, "O": 16}}, {"branches": 4, "range_cm-1": [1262, 1267], "kinetic_energy_percent": {"N": 41, "C": 41, "H": 17}}, {"branches": 4, "range_cm-1": [1307, 1326], "kinetic_energy_percent": {"C": 52, "H": 41}}, {"branches": 4, "range_cm-1": [1398, 1431], "kinetic_energy_percent": {"C": 41, "O": 28, "H": 17, "N": 15}}, {"branches": 4, "range_cm-1": [1449, 1458], "kinetic_energy_percent": {"C": 44, "N": 29, "H": 20}}, {"branches": 4, "range_cm-1": [1465, 1477], "kinetic_energy_percent": {"H": 48, "C": 44}}, {"branches": 8, "range_cm-1": [1593, 1606], "kinetic_energy_percent": {"C": 70, "N": 15, "H": 14}}, {"branches": 4, "range_cm-1": [1643, 1676], "kinetic_energy_percent": {"C": 72, "O": 27}}, {"branches": 12, "range_cm-1": [3173, 3194], "kinetic_energy_percent": {"H": 91}}], "zero_point_energy_meV_per_atom": 177.8, "vibrational_free_energy_meV_per_atom": {"50 K": 178, "100 K": 176, "200 K": 170, "298 K": 159, "600 K": 106, "1000 K": -5}, "vibrational_entropy_J_per_K_mol_atoms": {"50 K": 1.4, "100 K": 4.0, "200 K": 8.4, "298 K": 12.1, "600 K": 21.7, "1000 K": 31.3}, "isochoric_heat_capacity_J_per_K_mol_atoms": {"50 K": 2.5, "100 K": 4.9, "200 K": 8.0, "298 K": 10.7, "600 K": 16.8, "1000 K": 20.5}, "isochoric_specific_heat_at_298_K_J_per_g_K": 0.935, "mean_on_site_force_constant_N_per_m": {"Ca": 132, "C": 824, "O": 423, "N": 614, "H": 231}, "rms_displacement_along_one_axis_at_298_K_Å": null, "rms_displacement_along_one_axis_at_0_K_Å": null, "rms_displacement_by_axis_at_298_K_Å": null}, "ground_state": {"method": "r²SCAN+rVV10", "program": "dft", "energy_above_hull_meV_per_atom": 218, "magnetic_order": "none"}, "notes_on_the_results": {"notes": ["The mode of 20 cm⁻¹ at q = (1/2, 0, 1/2) is within the calculation's noise of zero, and so might be imaginary.", "The optical frequencies at Γ are without the shift of the longitudinal modes, which takes none above the highest.", "The zone's boundary is listed only where a wave doubles the cell. The softest mode there has 67% of its kinetic energy on C and 14% on N, and moves the atoms mostly perpendicular to c. H moves furthest.", "A mode at Γ or on the zone's boundary is too soft, beside the calculation's noise, to be sure of its frequency or that it's real, so the displacements are unsettled and may be far off, and the sums at 50 to 200 K are less sure than the rest."]}, "run_times": {"this_property": ["r²SCAN+rVV10 single point, 105 runs: from 13 s (50 atoms, 72 k-points) to 63 s (100 atoms, 36 k-points) on 16 vCPUs (AMD EPYC), summing to 69 min.", "r²SCAN DFPT permittivity and Born charges with their ground state (50 atoms, 25 k-points, further k-points of its own for the field's response): 19 s on 16 vCPUs (AMD EPYC).", "phonopy, phonon spectrum and thermal properties from given force constants (50 atoms): 18 s on 4 vCPUs (AMD EPYC).", "phonopy, phonon density of states from given force constants (50 atoms): 7 s on 4 vCPUs (AMD EPYC).", "phonopy, phonon dispersion from given force constants (50 atoms): 2 s on 4 vCPUs (AMD EPYC).", "Together these used 19 vCPU-hours."]}}